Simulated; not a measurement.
{"molecule": "PdCl", "what": "How palladium monochloride ionises, takes up an electron and breaks into ions, in the gas", "formula": "ClPd", "about": "Each species is calculated as one molecule in vacuum, in its lowest form found. Molecules are chosen to fill series, and some have never been made.", "series": ["The ions of MCl, in the gas", "The ions of PdX, in the gas", "Ions by the loss of Cl from MCl, in the gas", "Ions by the loss of X from PdX, in the gas"], "method": {"program": "PySCF 2.15.1, with density fitting. Our own code converges most of its orbitals, by direct minimisation, moves the atoms, and does some of its sums in a faster order.", "structures": "Relaxed in ωB97X-D3(BJ) and def2-TZVP (def2-SVP on C and H past 12 atoms), with core potentials beyond Kr, and with diffuse s and p functions for an anion. Differences of its forces gave the harmonic vibrations. Hirshfeld's charges and spins rest on spherical, spin-restricted Hartree–Fock atoms in their ground configurations, with fractional fillings.", "search": "A neutral's shapes, conformers and spins were searched with the learned potential OrbMol-v2, and then with DFT. Each ion was relaxed in its likely spins, first in def2-SVP, from the neutral's structure, from forms that the potential proposed and, with up to 8 atoms, from stretched and bent ones. It's the lowest form that any start reached, even if its bonds changed. Other isomers weren't searched for, and may lie lower.", "energies": "Differences of single points on those structures, with all electrons and scalar relativity (X2C), in x2c-TZVPPall with diffuse s, p and d functions (on H, x2c-TZVPall with a diffuse s). Each electronic state is the lowest found in ωB97X-D3(BJ), and the other methods start from it. Open shells are unrestricted, and so is a singlet where that was found to lower it. The main method is ωB97M-V, whose VV10 term is added after convergence, and B2GP-PLYP is a double hybrid. Each species has the spin that is lowest in ωB97M-V, unless all three other functionals put another lower. PBE0, and r²SCAN more so, tend to spread a hole or an extra electron too widely, which makes such ions too stable. An anion counts only if it holds its electron, in ωB97M-V and at its own structure, since the energy of one that doesn't depends on the basis.", "CCSD(T)": "On BHandHLYP's determinant of the same state, in x2c-QZVPPall with diffuse s to f functions (on H, x2c-TZVPPall with diffuse s and p). The empty orbitals are cut to the natural ones with fillings over about 10⁻⁴, and MP2 adds the rest. The valence is correlated, with the outer core of groups 1 to 12 and the filled d shell of groups 13 and 14. It isn't extrapolated to a complete basis.", "shared_terms": "Every method's value includes the same spin–orbit shift, from two-component X2C with Boettger's screening, in a split-valence basis, with 30% exact and 70% non-collinear Slater exchange, whose spin part is scaled where a transition metal's spin would otherwise change. In tests that scaling itself lowered a state by up to 0.14 eV (2% of an ionisation energy), and which states had it isn't recorded. The shift can also miss much of a degenerate level's lowering, which matters most in small radicals of heavy metals. Adiabatic values and thresholds are for 0 K, with the same unscaled zero-point energies. Vertical ones have none. An affinity is positive where the anion lies below the neutral.", "neutrals_whose_search_was_refined_in_PBE0-D3(BJ)_in_dft": ["PdCl"]}, "checks_against_measurements": ["On 24 measured vertical ionisation energies of transition metals' compounds (d⁰ and d¹⁰ halides and oxides, metallocenes and two carbonyls), ωB97M-V is off by a mean of 0.22 eV (2.3%), which passes the limit of 5% that was set beforehand, as do its trends. It had no case like this one, so this counts as unchecked.", "On 23 measured adiabatic ionisation energies of transition metals' compounds (small oxides, carbonyls, Cp compounds and three monofluorides), ωB97M-V is off by a mean of 0.22 eV (2.9%), which passes the limit of 5% that was set beforehand, as do its trends. It had no case like this one, so this counts as unchecked.", "On 36 measured adiabatic electron affinities of transition metals' compounds (mostly oxides and carbonyls, with only two halides), ωB97M-V is off by a mean of 0.20 eV (9.8%), which passes the limit of 12% that was set beforehand, as do its trends. It had no case like this one, so this counts as unchecked.", "On 14 measured vertical detachment energies (two thirds of them of metal halides' closed-shell anions), ωB97M-V is off by a mean of 0.13 eV (2.7%), but that is too few to judge. It gave no value for 1 more. Its mean signed error is -2.0%, and its largest is 0.22 eV. Its differences between related molecules are 17% off, and 5 of the 5 that are clearly not zero have the right sign. The other methods' mean errors are PBE0-D3(BJ) 11.1% on 14, r²SCAN-D4 15.0% on 14, B2GP-PLYP-D3(BJ) 5.4% on 14, CCSD(T) 1.2% on 14.", "On 16 measured thresholds of dissociative ionisation (of halomethanes, three hydrides and three carbonyls), ωB97M-V is off by a mean of 0.25 eV (2.1%), which passes the limit of 3% that was set beforehand, as do its trends. It had no case like this one, so this counts as unchecked.", "Vertical affinities and the other thresholds have no check of their own."], "check_of_the_search": "120 of these molecules, of up to 25 atoms, were drawn at random and calculated again from other starts, with twice the search. Of 63 main-group ones, 59 kept their ionisation energies and adiabatic affinity within 0.05 eV (about 0.5% of an ionisation energy), and in 1 a value changed by over 0.2 eV or only one search found the ion. Of 57 with a transition metal, 54 kept their ionisation energies and adiabatic affinity within 0.05 eV (about 0.5% of an ionisation energy), and in none a value changed by over 0.2 eV or only one search found the ion.", "check_in_a_second_code": "Psi4 1.11 repeated ωB97M-V's single points for 56 small molecules drawn at random, from its own first guess and with no search for the electronic state. Of 99 adiabatic ionisation energies and affinities, 88 agree within 0.02 eV (about 0.2% of an ionisation energy, or 1% of an affinity), and 9 differ by over 0.1 eV. In 8 of those Psi4's total energies are the higher, as they would be if it stopped in a higher state. The median difference is 0.3 meV. ", "doubts": ["Some of these results are doubtful; see the notes after them."], "ionisation": {"vertical_ionisation_energy": {"eV": {"ωB97M-V": 9.83, "PBE0-D3(BJ)": 9.71, "r²SCAN-D4": 9.58, "B2GP-PLYP-D3(BJ)": 9.88, "CCSD(T)": 9.82}, "agreement": "They agree on its sign, and span 0.30 eV (3% of ωB97M-V's).", "of_which_eV": {"spin–orbit": -0.02}}, "adiabatic_ionisation_energy": {"eV": {"ωB97M-V": 9.8, "PBE0-D3(BJ)": 9.67, "r²SCAN-D4": 9.54, "B2GP-PLYP-D3(BJ)": 9.85, "CCSD(T)": 9.77}, "agreement": "They agree on its sign, and span 0.31 eV (3% of ωB97M-V's).", "of_which_eV": {"zero-point": 0.0, "spin–orbit": -0.02}}, "the_ion's_relaxation_from_the_neutral's_structure_in_ωB97M-V_eV": -0.03, "the_orbital_that_is_emptied_in_ωB97M-V": {"percent_on": {"Cl 3p": 73, "Pd 4d": 26}, "rms_radius_Å": 1.5, "without_that_electron_it_is_a": "triplet"}}, "attachment": {"vertical_electron_affinity": {"eV": {"ωB97M-V": 1.87, "PBE0-D3(BJ)": 1.88, "r²SCAN-D4": 2.01, "B2GP-PLYP-D3(BJ)": 2.12, "CCSD(T)": 2.08}, "agreement": "They agree on its sign, and span 0.25 eV (13% of ωB97M-V's).", "of_which_eV": {"spin–orbit": -0.05}}, "adiabatic_electron_affinity": {"eV": {"ωB97M-V": 1.92, "PBE0-D3(BJ)": 1.89, "r²SCAN-D4": 2.0, "B2GP-PLYP-D3(BJ)": 2.12, "CCSD(T)": 2.07}, "agreement": "They agree on its sign, and span 0.23 eV (12% of ωB97M-V's).", "of_which_eV": {"zero-point": 0.01, "spin–orbit": -0.06}}, "anion's_vertical_detachment_energy": {"eV": {"ωB97M-V": 1.95, "PBE0-D3(BJ)": 1.94, "r²SCAN-D4": 2.05, "B2GP-PLYP-D3(BJ)": 2.17, "CCSD(T)": 2.12}, "agreement": "They agree on its sign, and span 0.23 eV (12% of ωB97M-V's).", "of_which_eV": {"spin–orbit": -0.06}}, "the_ion's_relaxation_from_the_neutral's_structure_in_ωB97M-V_eV": -0.04, "the_extra_electron's_orbital_in_the_relaxed_anion_in_ωB97M-V": {"percent_on": {"Pd 4d": 71, "Cl 3p": 14, "Pd 5s": 9, "beyond the free atoms' filled and partly filled shells": 6}, "rms_radius_Å": 1.5, "without_that_electron_it_is_a": "doublet"}}, "breaking": {"a_threshold_is": "The least energy that an electron has to bring, for two parts at rest in their lowest forms. An ion can appear later than that, since no barrier or rate of breaking is calculated, and attachment happens only at the molecule's resonances, which aren't calculated either. A negative threshold means that the step gives out energy. To break a bond into neutrals or an ion pair, an electron usually has to excite the molecule first, which can take several eV more than the energy given. Only the breaks that are listed were calculated, and another, such as one within a ligand or the loss of H2 or HX, may need less.", "breaks": [{"parts": [{"species": "Pd", "name": "palladium atom", "spins": {"Pd": "singlet", "Pd⁺": "doublet", "Pd⁻": "doublet"}, "in_ωB97M-V_eV": {"adiabatic ionisation energy": 8.28, "adiabatic electron affinity": 0.2}}, {"species": "Cl", "name": "chlorine atom", "spins": {"Cl": "doublet", "Cl⁺": "triplet", "Cl⁻": "singlet"}, "in_ωB97M-V_eV": {"adiabatic ionisation energy": 12.99, "adiabatic electron affinity": 3.59}}], "thresholds": [{"bond dissociation energy at 0 K": "PdCl → Pd + Cl", "eV": {"ωB97M-V": 2.8, "PBE0-D3(BJ)": 2.98, "r²SCAN-D4": 3.23, "B2GP-PLYP-D3(BJ)": 2.76, "CCSD(T)": 2.86}, "agreement": "They agree on its sign, and span 0.47 eV (17% of ωB97M-V's).", "of_which_eV": {"zero-point": -0.02, "spin–orbit": 0.03}}, {"dissociative ionisation": "e⁻ + PdCl → Pd⁺ + Cl + 2 e⁻", "eV": {"ωB97M-V": 11.09, "PBE0-D3(BJ)": 11.26, "r²SCAN-D4": 11.55, "B2GP-PLYP-D3(BJ)": 11.08, "CCSD(T)": 11.09}, "agreement": "They agree on its sign, and span 0.47 eV (4% of ωB97M-V's).", "of_which_eV": {"zero-point": -0.02, "spin–orbit": -0.12}, "dissociation_energy_of_PdCl⁺_into_these_in_ωB97M-V_eV": 1.29}, {"dissociative ionisation": "e⁻ + PdCl → Pd + Cl⁺ + 2 e⁻", "eV": {"ωB97M-V": 15.79, "PBE0-D3(BJ)": 15.95, "r²SCAN-D4": 16.26, "B2GP-PLYP-D3(BJ)": 15.65, "CCSD(T)": 15.76}, "agreement": "They agree on its sign, and span 0.61 eV (4% of ωB97M-V's).", "of_which_eV": {"zero-point": -0.02, "spin–orbit": 0.06}, "dissociation_energy_of_PdCl⁺_into_these_in_ωB97M-V_eV": 5.99}, {"dissociative attachment": "e⁻ + PdCl → Pd⁻ + Cl", "eV": {"ωB97M-V": 2.6, "PBE0-D3(BJ)": 2.4, "r²SCAN-D4": 2.45, "B2GP-PLYP-D3(BJ)": 2.31, "CCSD(T)": 2.31}, "agreement": "They agree on its sign, and span 0.29 eV (11% of ωB97M-V's).", "of_which_eV": {"zero-point": -0.02, "spin–orbit": 0.03}, "dissociation_energy_of_PdCl⁻_into_these_in_ωB97M-V_eV": 4.52}, {"dissociative attachment": "e⁻ + PdCl → Pd + Cl⁻", "eV": {"ωB97M-V": -0.78, "PBE0-D3(BJ)": -0.54, "r²SCAN-D4": -0.34, "B2GP-PLYP-D3(BJ)": -0.75, "CCSD(T)": -0.66}, "agreement": "They agree on its sign, and span 0.44 eV (56% of ωB97M-V's).", "of_which_eV": {"zero-point": -0.02, "spin–orbit": 0.07}, "dissociation_energy_of_PdCl⁻_into_these_in_ωB97M-V_eV": 1.14}, {"ion pair": "e⁻ + PdCl → Pd⁺ + Cl⁻ + e⁻", "eV": {"ωB97M-V": 7.5, "PBE0-D3(BJ)": 7.74, "r²SCAN-D4": 7.98, "B2GP-PLYP-D3(BJ)": 7.57, "CCSD(T)": 7.56}, "agreement": "They agree on its sign, and span 0.48 eV (6% of ωB97M-V's).", "of_which_eV": {"zero-point": -0.02, "spin–orbit": -0.08}}]}], "notes": ["In ωB97M-V the lowest dissociative ionisation here is e⁻ + PdCl → Pd⁺ + Cl + 2 e⁻, at 11.09 eV. It's the lowest in the other methods too.", "In ωB97M-V the lowest dissociative attachment here is e⁻ + PdCl → Pd + Cl⁻, at -0.78 eV. It's the lowest in the other methods too."]}, "structures": [{"species": "PdCl", "spin": "doublet", "⟨S²⟩_in_ωB97M-V": 0.75, "in_ωB97X-D3(BJ)": {"parts": [{"part": "Pd", "count": 1, "Hirshfeld_charge_e": 0.47, "Hirshfeld_spin": 0.86}, {"part": "Cl", "count": 1, "distances_Å": {"Pd–Cl": 2.244}, "Hirshfeld_charge_e": -0.47, "Hirshfeld_spin": 0.14}], "zero_point_energy_eV": 0.022, "harmonic_wavenumbers_cm⁻¹": "359", "atoms_Å": "Pd 0.000 0.000 0.000; Cl -1.853 0.597 1.116"}}, {"species": "PdCl⁺", "spin": "triplet", "⟨S²⟩_in_ωB97M-V": 2.01, "spins_relaxed": ["singlet", "triplet"], "electronic_energies_of_other_low_spins_over_this_one_eV": {"singlet": {"ωB97M-V": 0.17, "PBE0-D3(BJ)": 0.17, "r²SCAN-D4": 0.16, "B2GP-PLYP-D3(BJ)": 0.16, "note": "This is a mixture of spins (⟨S²⟩ is 1.00 in ωB97M-V), so the pure singlet's gap may differ much. It's probably about twice as large."}}, "starts_relaxed": {"by DFT": 8}, "in_ωB97X-D3(BJ)": {"parts": [{"part": "Pd", "count": 1, "Hirshfeld_charge_e": 0.89, "Hirshfeld_spin": 1.19}, {"part": "Cl", "count": 1, "distances_Å": {"Pd–Cl": 2.175}, "Hirshfeld_charge_e": 0.11, "Hirshfeld_spin": 0.81}], "zero_point_energy_eV": 0.021, "harmonic_wavenumbers_cm⁻¹": "345", "atoms_Å": "Pd 0.000 0.000 0.000; Cl -1.817 0.524 1.076"}}, {"species": "PdCl⁻", "spin": "singlet", "spins_relaxed": ["singlet", "triplet"], "starts_relaxed": {"by DFT": 8}, "in_ωB97X-D3(BJ)": {"parts": [{"part": "Pd", "count": 1, "Hirshfeld_charge_e": -0.26}, {"part": "Cl", "count": 1, "distances_Å": {"Pd–Cl": 2.336}, "Hirshfeld_charge_e": -0.74}], "zero_point_energy_eV": 0.015, "harmonic_wavenumbers_cm⁻¹": "239", "atoms_Å": "Pd 0.000 0.000 0.000; Cl -1.951 0.562 1.156"}}], "notes_on_the_results": {"doubts": ["The spin–orbit shift, which is only rough for a transition metal's ions, is 0.12 eV for e⁻ + PdCl → Pd⁺ + Cl + 2 e⁻."]}, "run_times": ["ωB97X-D3(BJ) relaxations of a neutral species, with its vibrations, and its single points in four functionals and with spin–orbit coupling, and its ions at that structure, its Hartree–Fock orbitals and its dipole in small fields, in PySCF, 3 runs (1 to 2 atoms): 20 to 230 s each on 4 vCPUs (AMD EPYC).", "CCSD(T) in a quadruple-zeta basis, in PySCF, 3 runs (2 atoms): 80 to 217 s each on 8 vCPUs (AMD EPYC).", "ωB97X-D3(BJ) relaxations of a cation, with its vibrations, and its single points in four functionals and with spin–orbit coupling, in PySCF, 3 runs (1 to 2 atoms): 14 to 158 s each on 4 vCPUs (AMD EPYC).", "ωB97X-D3(BJ) relaxations of an anion, with its vibrations, and its single points in four functionals and with spin–orbit coupling, in PySCF, 3 runs (1 to 2 atoms): 13 to 145 s each on 4 vCPUs (AMD EPYC).", "CCSD(T) in a quadruple-zeta basis, in PySCF, 6 runs (1 atoms): 6 to 28 s each on 4 vCPUs (AMD EPYC)."]}